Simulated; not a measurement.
{"formula": "Ba5V5O14", "space_group": "C2/m", "property": "core-level binding energy in X-ray photoemission", "of": {"line": "Ba 3d5/2"}, "method": {"name": "r²SCAN+U (U = 1 eV on V) without the valence electrons' spin–orbit coupling, with a core electron taken out of one atom in a supercell of 72 atoms, and the valence electrons relaxed (ΔSCF)", "program": "dft", "known_error": "We have set no line with a U against a measurement. Without one, r²SCAN's own energies in crystals with a gap were usually too high, by up to 1.3 eV for a 1s line and 3.8 for others."}, "notes": ["The spins were started in the crystal's ferromagnetic order.", "Counted from the valence band's top, an energy tells as much of that top as of the atom's charge, and a spectrum that is counted from the Fermi level would lie higher.", "The sites of Ba are numbered as the structure lists them, and a value without a site is the mean over its atoms.", "The energies are the calculation's own, with no measured line to set their scale. In the supercell, the DFT code's search for a lower state of the electrons was off. Satellites, vibrations and surfaces are left out.", "The remaining notes are on the crystal's structure and ground state.", "In our tests on oxides, the gap in r²SCAN with a U missed measured ones by 0.5 eV on average, and was about as often too wide as too narrow.", "r²SCAN+U can choose the wrong magnetic order, or give one to a crystal that really has none.", "With a U, an order of the d orbitals can distort a crystal far more than it really does."], "caution": "The crystal's structure or ground state is in some doubt; see the notes after the results.", "structure": {"cell": {"a": 10.06, "b": 5.773, "c": 12.056, "beta": 90.17}, "sites": [["Ba", "2a", 0, 0, 0], ["Ba", "4i", 0.3331, 0, 0.5701], ["Ba", "4i", 0.3337, 0, 0.2395], ["V", "2c", 0, 0, 0.5], ["V", "4i", 0.0019, 0, 0.2873], ["V", "4i", 0.3324, 0, 0.8689], ["O", "4i", 0.1545, 0, 0.3963], ["O", "4i", 0.1696, 0, 0.816], ["O", "4i", 0.3332, 0, 0.0091], ["O", "8j", 0.0761, 0.2268, 0.6016], ["O", "8j", 0.0861, 0.2554, 0.1839]], "relaxed_in": "r²SCAN+U (U = 1 eV on V)", "starting_structure": "a calculated one from the Materials Project"}, "values": {"binding_energy_from_the_valence_band_top_eV": 778.88, "binding_energy_from_the_valence_band_top_by_site_eV": {"Ba1": 779.55, "Ba2": 778.77, "Ba3": 778.66}, "counted_from": "the valence band's top"}, "ground_state": {"method": "r²SCAN+U", "program": "dft", "energy_above_hull_meV_per_atom": 3, "magnetic_order": "ferromagnetic", "kind_of_order_is_decided_in_this_method": false}, "notes_on_the_results": {"notes": ["The same calculation in plain r²SCAN gives a mean of 779.12 eV.", "The hole leaves the supercell charged. The DFT code adds 0.20 eV for its periodic images, with the electrons' permittivity of 8.6 to 11.0 that it gives in PBEsol+U.", "The DFT code warns that with the hole at Ba1 the electrons may not have ended in the intended state or in the lowest, so that energy is less sure.", "The remaining notes are on the crystal's structure and ground state.", "The crystal's structure is within 0.1 Å of space group P-3m1.", "The crystal's relaxation began in space group P-3m1 with 24 atoms in the primitive cell, and didn't keep that symmetry.", "The lowest calculated mixture of competing phases rests on the fitted energy of V, with which that metal's compounds are usually off by 0.1 eV for each of its atoms, and seldom by over 0.3. Alloys and other metal-rich compounds of V are left out in r²SCAN+U, and one of them might lower the mixture.", "The magnetic order is undecided, since the lowest states are too close to rank with confidence."]}, "run_times": {"this_property": ["r²SCAN+U single point (24 atoms, 24 k-points, spin-polarised): 13 s on 4 vCPUs (AMD EPYC).", "PBEsol+U DFPT permittivity and Born charges with their ground state (24 atoms, 96 k-points, 256-point k-mesh for the field's response in a reduced basis, spin-polarised): 13 min on 32 vCPUs (AMD EPYC).", "pydefect, image-charge correction: 2 s on 4 vCPUs (Intel Xeon).", "r²SCAN+U ΔSCF core-level binding energy from a ground state and a core-hole run, 3 runs (72 atoms, 8 k-points, spin-polarised): 2.1 min each on 16 vCPUs (AMD EPYC), summing to 6.3 min.", "r²SCAN single point (24 atoms, 24 k-points, spin-polarised): 22 s on 4 vCPUs (AMD EPYC).", "r²SCAN ΔSCF core-level binding energy from a ground state and a core-hole run, 3 runs (72 atoms, 8 k-points, spin-polarised): 2.5 to 5.6 min each on 16 vCPUs (AMD EPYC), summing to 12 min.", "Together these used 12 vCPU-hours."]}}